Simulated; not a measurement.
{"formula": "KAuTe2", "space_group": "P4/mbm", "property": "orbital make-up of the electronic states", "method": {"name": "r²SCAN+rVV10, with Löwdin's projections of the states", "program": "our DFT code", "known_error": "In our tests on 61 crystals, our DFT code and VASP agreed within 0.05 eV on a centre and 1 point on a share nine times in ten, but another choice of orbitals often changes a share by 10 to 60% of itself, and typically moves a centre by 0.1 eV, or by 0.3 for an early metal's d and 0.7 for a metal's p."}, "notes": ["Our DFT code projects the states on free atoms' orbitals, made orthogonal by Löwdin's method, and our own script averages over energy, so counts and shares are approximate.", "A shell's centre is the mean energy of the middle 80% of its filled states, over all its element's atoms, and its marks are the means around their 10% and 90% points. Its count includes its share of the bonds, so a formally empty shell has one too.", "Energies are from the valence-band top, and states are counted down to −12 eV, or −17 for K 3p, Te 5s and Te 5p. A shell may have gaps between its marks, so its centre is a mean and needn't be a level. Weight in a distant band can pull a mark far out, and the centre too.", "The shares of the highest filled and the lowest empty state are means over any states that are degenerate with them. Those within 0.3 eV can differ, since a flatter band nearby can outweigh that state.", "The rest of the states lies in shells that aren't named, such as most elements' outer s, or in no orbital, as between the atoms. Most metals' empty p shells aren't projected on, so their neighbours' counts and shares take in part of that weight.", "These states are calculated without spin–orbit coupling, which would split Au 5d and Te 5p.", "The remaining notes are on the crystal's structure and ground state.", "Without spin–orbit coupling, a narrow gap in r²SCAN+rVV10 of a compound of Sb, Te, Hg or Tl can be too wide as well as too narrow."], "values": {"filled_shells": {"K 3p": {"electrons_per_atom": 6.0, "centre_eV": -13.98, "lower_mark_eV": -14.0, "upper_mark_eV": -13.9}, "Au 5d": {"electrons_per_atom": 9.6, "centre_eV": -4.52, "lower_mark_eV": -5.7, "upper_mark_eV": -3.0}, "Te 5s": {"electrons_per_atom": 1.9, "centre_eV": -10.85, "lower_mark_eV": -11.8, "upper_mark_eV": -7.3}, "Te 5p": {"electrons_per_atom": 4.6, "centre_eV": -2.07, "lower_mark_eV": -5.2, "upper_mark_eV": -0.5}}, "shares_within_0.3_eV_of_the_valence_band_top_percent": {"Te 5p": 93, "Au 5d": 5, "the rest": 2}, "shares_within_0.3_eV_of_the_conduction_band_bottom_percent": {"Te 5p": 74, "Au 5d": 16, "Te 5s": 4, "the rest": 7}, "shares_of_the_highest_filled_state_percent": {"Te 5p": 89, "Au 5d": 9, "the rest": 2}, "shares_of_the_lowest_empty_state_percent": {"Te 5p": 73, "Au 5d": 15, "Te 5s": 4, "the rest": 8}}, "structure": {"cell": {"a": 8.104, "c": 3.979}, "sites": [["K", "2a", 0, 0, 0], ["Au", "2d", 0, 0.5, 0], ["Te", "4h", 0.1553, 0.6553, 0.5]], "relaxed_in": "r²SCAN+rVV10", "starting_structure": "a calculated one from the Alexandria database"}, "ground_state": {"method": "r²SCAN+rVV10", "program": "our DFT code", "energy_above_hull_meV_per_atom": 0, "magnetic_order": "none"}, "repeats": [{"of": "the analysis of the shells", "report": ["Our own script projected VASP's r²SCAN+rVV10 states of our DFT code's structure on free atoms' orbitals, made orthogonal by Löwdin's method, so counts and shares are approximate.", "Filled states per atom, of the shells that this analysis covers, with their centre, and in brackets their mean energies around the 10% and the 90% mark: K 3p, 6.0 electrons at −14.01 eV (−14.07 to −13.94); Au 5d, 9.6 electrons at −4.55 eV (−5.71 to −3.06); Te 5s, 1.9 electrons at −10.85 eV (−11.76 to −7.24); Te 5p, 4.6 electrons at −2.06 eV (−5.21 to −0.47).", "Energies are from the valence-band top, and states are counted down to −12 eV, or −17 for K 3p, Te 5s and Te 5p. A shell may have gaps between its marks, and a little weight in a distant band can pull either one far out.", "The highest energy at which K 3p holds most of the states is −13.90 eV, and the next band begins 1.75 eV above that."]}, {"of": "the analysis of the band edges", "report": ["Our own script projected VASP's r²SCAN+rVV10 states of our DFT code's structure on free atoms' orbitals, made orthogonal by Löwdin's method, so counts and shares are approximate.", "States within 0.3 eV of the valence-band top: 93% Te 5p and 5% Au 5d. The highest filled state itself is 89% Te 5p and 9% Au 5d.", "States within 0.3 eV of the conduction-band bottom: 74% Te 5p, 15% Au 5d, 4% Te 5s and 7% in other orbitals. The lowest empty state itself is 72% Te 5p, 16% Au 5d, 4% Te 5s and 8% in other orbitals.", "The analysis covers only Au 5d, Te 5s and Te 5p, so any other shell, such as the s of K and Au, counts among the other orbitals, however large its part."]}], "notes_on_the_results": {"notes": ["The highest energy at which K 3p holds most of the states is −13.88 eV, and the next band begins 1.75 eV above that."]}, "run_times": {"this_property": ["Our DFT code, r²SCAN+rVV10 single point with density of states (8 atoms, 128 k-points, 686-point k-mesh for the density of states): 13 s on 16 vCPUs (AMD EPYC)."]}}